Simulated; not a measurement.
{"formula": "AgAuSe4", "space_group": "P2/c", "property": "effective masses", "method": {"name": "r²SCAN without spin–orbit coupling or phonons, as the bare bands' conductivity masses, averaged over each edge's carriers at 300 K", "program": "The DFT code and BoltzTraP2 26.3.1"}, "notes": ["A carrier's mass is the harmonic mean over directions.", "The distance to the next band is the least at one k-point, among the states within 0.1 eV of the edge.", "Spin–orbit coupling on its heavy atoms can change the masses markedly.", "Coordinates of k are in the reciprocal axes of the conventional cell.", "The remaining notes are on the crystal's structure and ground state.", "r²SCAN puts Cu's and Ag's filled d levels too high, so such a compound's gap is typically 0.6 to 1.1 eV too narrow, and can close."], "caution": "Some of these results are doubtful; see the notes after them.", "structure": {"cell": {"a": 8.391, "b": 4.38, "c": 9.257, "beta": 122.29}, "sites": [["Ag", "2e", 0, 0.0057, 0.25], ["Au", "2b", 0.5, 0.5, 0], ["Se", "4g", 0.2126, 0.4435, 0.2058], ["Se", "4g", 0.3013, 0.1362, 0.0477]], "relaxed_in": "r²SCAN", "starting_structure": "a calculated one from the Open Quantum Materials Database"}, "values": {"electron_mass_mₑ": 0.32, "electron_masses_by_direction_mₑ": {"at 14° from a": 0.19, "at 14° from the normal to the ab plane": 0.34, "along b": 0.79}, "electron_density_of_states_mass_mₑ": 0.36, "effective_density_of_conduction_states_at_300_K_per_cm3": 5.3e+18, "conduction_bottom_at": "zone-boundary point k = (0, 0.5, 0)", "distance_to_the_next_conduction_band_eV": 0.17, "hole_mass_mₑ": 0.47, "hole_masses_by_direction_mₑ": {"at 5° from the normal to the bc plane": 0.38, "at 5° from c": 0.42, "along b": 0.69}, "hole_density_of_states_mass_mₑ": 0.71, "effective_density_of_valence_states_at_300_K_per_cm3": 1.5e+19, "valence_top_at": "near k = (0.06, 0.5, 0.41)", "distance_to_the_next_valence_band_eV": 0.0}, "ground_state": {"method": "r²SCAN", "program": "dft", "energy_above_hull_meV_per_atom": 5, "magnetic_order": "none"}, "notes_on_the_results": {"notes": ["The gap of these bands, 0.20 eV, is well under HSE06's with spin–orbit coupling, 0.59, so a light band's mass is probably too light.", "The remaining notes are on the crystal's structure and ground state.", "The crystal lies 5 meV per atom above another structure of this formula, one built by analogy with a form of CuAuSe₄, in space group P2_1/m."], "on_the_method": {"known_error": "These bands' gap is far from HSE06's, which our tests don't cover, and a light band's mass can then be off by a factor of two or more."}}, "run_times": {"this_property": ["r²SCAN single point with band energies, 6 runs (12 atoms, 105 k-points): from 15 s (bands at 56 k-points) to 30 s (bands at 289 k-points) on 16 vCPUs (AMD EPYC), summing to 2.4 min.", "r²SCAN single point with band energies (12 atoms, 105 k-points, bands at 1 k-point): 20 s on 4 vCPUs (AMD EPYC).", "BoltzTraP2, band interpolation and Boltzmann transport (12 atoms, 4 bands, 775 irreducible k-points): 27 s on 4 vCPUs (Intel Xeon).", "Together these used 41 vCPU-minutes."]}}